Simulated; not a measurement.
{"formula": "Rb2SbBr5", "space_group": "I4mm", "property": "Bader charges", "method": {"name": "r²SCAN+rVV10, with Bader's analysis of the density", "program": "our DFT code", "known_error": "In our tests on over 100 crystals, our DFT code's and VASP's mean charges of an element differed by 0.01 e in the median, and by about 0.3 e at most, in perchlorates, where our DFT code's match a calculation with all the electrons."}, "notes": ["Sites are numbered by element in the order of the structure's list, and are given only where an element's atoms differ by 0.05 e or more.", "A Bader charge is not an oxidation state: in a salt it's usually smaller, and in an alloy it also counts how the atoms share the space.", "Our own script averages the atoms' charges, and gives any maximum of the density on a bond between two like atoms of a non-metal or metalloid to those atoms.", "The values leave out spin–orbit coupling.", "The remaining notes are on the crystal's structure and ground state.", "The gap of a halide in r²SCAN+rVV10 is typically 25 to 35% too narrow, by our tests."], "structure": {"cell": {"a": 7.918, "c": 9.266}, "sites": [["Rb", "4b", 0, 0.5, 0], ["Sb", "2a", 0, 0, 0.2363], ["Br", "2a", 0, 0, 0.5075], ["Br", "8c", 0.2484, 0.2484, 0.2516]], "relaxed_in": "r²SCAN+rVV10", "starting_structure": "a calculated one from the Alexandria database"}, "values": {"mean_charges_e": {"Rb": 0.87, "Sb": 1.36, "Br": -0.62}, "charges_of_unlike_sites_e": {"Br1": -0.48, "Br2": -0.65}, "mean_basin_volumes_Å3": {"Rb": 29.6, "Sb": 25.0, "Br": 39.3}}, "ground_state": {"method": "r²SCAN+rVV10", "program": "our DFT code", "energy_above_hull_meV_per_atom": 27, "magnetic_order": "none"}, "notes_on_the_results": {"notes": ["The basins leave out 3% of the cell, where the density is under 0.001 electrons per bohr³."]}, "run_times": {"this_property": ["Our DFT code, r²SCAN+rVV10 single point with Bader charges (8 atoms, 5×5×5 k-mesh): 20 s on 4 vCPUs (Intel Xeon)."]}}